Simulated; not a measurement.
{"series": "RuH(PF3)3*, on the clean faces of conductors", "what_changes": "the face", "about": "These values are gathered from the members' own records, and the series may have further members that aren't given here. A pair of members is compared in the methods that have both. The methods disagree on it if two put it in opposite orders, each by more than any stated margin, and it's otherwise too close to tell if one is within that margin. Signs are counted likewise. A percentage is null where the mean size is within the margin. Agreement between methods doesn't show that they're right.", "quantities": [{"quantity": "the energy of Ru(solid) + 9 HF(g) + 3 PH3(g) → RuH(PF3)3* + 8.5 H2(g), in eV", "methods_and_checks": ["Plane-wave PAW DFT. rev-vdW-DF2 made the structures and vibrations, from starts that learned potentials proposed, and r²SCAN+rVV10, optB88-vdW and RPBE are single points on those structures. optB88-vdW is close kin to rev-vdW-DF2, so their agreement shows little, and RPBE has no dispersion, so it binds large fragments too weakly. A star marks what is adsorbed. Each fragment is alone in its cell on a clean face, where a film that grows is crowded and rough. Energies are electronic, with no zero-point energy unless they say so. Against 9 binding energies of H, O and small molecules on Ru, Rh and Ir, derived from measurements, the mean absolute error was 0.33 eV (29% of the mean size) in rev-vdW-DF2, 0.49 (43%) in r²SCAN+rVV10, 0.33 (29%) in optB88-vdW and 0.29 (25%) in RPBE. In rev-vdW-DF2, all of them were too strong. RPBE's error is mostly that of NH₃ and two alkanes, which it binds too weakly or not at all. In rev-vdW-DF2, 7 differences between them of over 0.2 eV (0.61 on average) were 25% off, and 100% had the right sign. So rev-vdW-DF2 missed our pass mark (0.2 eV and 25%, with differences under 50% off and 85% right in sign). Trends between faces are barely tested. No measured case had a halogen, a precursor or a large ligand, or was on Mo or a compound. In all 26 whole reactions that were checked against tabulated enthalpies (of metal halides, carbonyls and RuO₄), all four methods put the way from the gaseous precursor to the film too far uphill, by a mean 1.6 to 1.9 eV a molecule (47% to 57% of the mean size). Their spread doesn't show this error, and how it's shared among the steps is unknown."], "members": [{"member": "CsCl-type RuSi(110)", "rev-vdW-DF2": -7.85, "r²SCAN+rVV10": -8.99, "optB88-vdW": -8.32, "RPBE": -5.01}, {"member": "Ru(0001)", "note": "In DFT 1 of its 4 starts didn't stay whole, and the lowest of those became RuH(PF2)(PF3)2* + F*, so this minimum may be a high and short-lived one, whose energy is no guide to how strongly the face binds it.", "rev-vdW-DF2": -7.98, "r²SCAN+rVV10": -9.2, "optB88-vdW": -8.44, "RPBE": -5.15}, {"member": "RuAl(100)", "rev-vdW-DF2": -8.19, "r²SCAN+rVV10": -9.07, "optB88-vdW": -8.7, "RPBE": -5.71}, {"member": "RuAl(110)", "note": "In DFT 1 of its 4 starts didn't stay whole, and the lowest of those became RuH(PF2)(PF3)2* + F*, so this minimum may be a high and short-lived one, whose energy is no guide to how strongly the face binds it.", "rev-vdW-DF2": -7.86, "r²SCAN+rVV10": -8.99, "optB88-vdW": -8.32, "RPBE": -5.07}], "agreement": {"margin": 0.05, "all methods but RPBE": {"on_each_member's_sign": {"agree": 4, "disagree": 0}, "on_each_pair's_order": {"agree": 4, "disagree": 1, "too_close_to_tell": 1}}, "all methods": {"on_each_member's_sign": {"agree": 4, "disagree": 0}, "on_each_pair's_order": {"agree": 4, "disagree": 1, "too_close_to_tell": 1}}, "r²SCAN+rVV10 against rev-vdW-DF2": {"on_each_member's_sign": {"agree": 4, "disagree": 0}, "on_each_pair's_order": {"agree": 4, "disagree": 1, "too_close_to_tell": 1}, "mean_difference": -1.09, "mean_absolute_difference_as_percent_of_the_mean_size": 13.7, "mean_absolute_difference_in_changes_between_members_as_percent_of_their_mean_size": 90.4}, "optB88-vdW against rev-vdW-DF2": {"on_each_member's_sign": {"agree": 4, "disagree": 0}, "on_each_pair's_order": {"agree": 5, "disagree": 0, "too_close_to_tell": 1}, "mean_difference": -0.475, "mean_absolute_difference_as_percent_of_the_mean_size": 6.0, "mean_absolute_difference_in_changes_between_members_as_percent_of_their_mean_size": 14.0}, "RPBE against rev-vdW-DF2": {"on_each_member's_sign": {"agree": 4, "disagree": 0}, "on_each_pair's_order": {"agree": 5, "disagree": 0, "too_close_to_tell": 1}, "mean_difference": 2.73, "mean_absolute_difference_as_percent_of_the_mean_size": 34.3, "mean_absolute_difference_in_changes_between_members_as_percent_of_their_mean_size": 98.2}}}]}